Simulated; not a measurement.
{"formula": "TlGdMnS3", "space_group": "Cmcm", "property": "orbital make-up of the electronic states", "method": {"name": "r²SCAN+rVV10, with Löwdin's projections of the states", "program": "our DFT code", "known_error": "In our tests on 61 crystals, our DFT code and VASP agreed within 0.05 eV on a centre and 1 point on a share nine times in ten, but another choice of orbitals often changes a share by 10 to 60% of itself, and typically moves a centre by 0.1 eV, or by 0.3 for an early metal's d and 0.7 for a metal's p."}, "notes": ["Our DFT code projects the states on free atoms' orbitals, made orthogonal by Löwdin's method, and our own script averages over energy, so counts and shares are approximate.", "A shell's centre is the mean energy of the middle 80% of its filled states, over all its element's atoms, and its marks are the means around their 10% and 90% points. Its count includes its share of the bonds, so a formally empty shell has one too.", "r²SCAN puts Gd's filled 4f states about 3 eV too high, and its empty ones too low.", "Energies are from the valence-band top, and states are counted down to −12 eV, or −17 for Tl 6s, Tl 6p, Gd 5d and S 3p. A shell may have gaps between its marks, so its centre is a mean and needn't be a level. Weight in a distant band can pull a mark far out, and the centre too.", "The shares of the highest filled and the lowest empty state are means over any states that are degenerate with them. Those within 0.3 eV can differ, since a flatter band nearby can outweigh that state.", "The rest of the states lies in shells that aren't named, such as most elements' outer s, or in no orbital, as between the atoms. Most metals' empty p shells aren't projected on, so their neighbours' counts and shares take in part of that weight.", "The d shell of Gd is wide enough to take in part of the neighbours' states, so its weight in the filled states can be too high.", "These states are calculated without spin–orbit coupling, which would split Gd 4f and Tl 6p.", "The remaining notes are on the crystal's structure and ground state.", "Without a U, the gap in r²SCAN+rVV10 of a compound with moments on an open d shell can be several times too narrow.", "r²SCAN+rVV10 can choose the wrong magnetic order, or give one to a crystal that really has none."], "structure": {"cell": {"a": 4.023, "b": 13.741, "c": 10.747}, "sites": [["Tl", "4c", 0, 0.2577, 0.25], ["Gd", "4a", 0, 0, 0], ["Mn", "4c", 0, 0.544, 0.25], ["S", "4c", 0, 0.9447, 0.25], ["S", "8f", 0, 0.3706, 0.5611]], "relaxed_in": "r²SCAN+rVV10", "starting_structure": "a calculated one from the Open Quantum Materials Database"}, "values": {"filled_shells": {"Tl 6s": {"electrons_per_atom": 1.9, "centre_eV": -4.29, "lower_mark_eV": -5.7, "upper_mark_eV": -1.3}, "Tl 6p": {"electrons_per_atom": 0.9, "centre_eV": null, "lower_mark_eV": null, "upper_mark_eV": -1.3}, "Gd 5d": {"electrons_per_atom": 1.9, "centre_eV": null, "lower_mark_eV": null, "upper_mark_eV": -1.1}, "Gd 4f": {"electrons_per_atom": 7.1, "centre_eV": -4.45, "lower_mark_eV": -4.5, "upper_mark_eV": -4.3}, "Mn 3d": {"electrons_per_atom": 5.3, "centre_eV": -2.58, "lower_mark_eV": -4.0, "upper_mark_eV": -0.7}, "S 3p": {"electrons_per_atom": 4.8, "centre_eV": -2.43, "lower_mark_eV": -4.3, "upper_mark_eV": -0.8}}, "shares_within_0.3_eV_of_the_valence_band_top_percent": {"S 3p": 60, "Mn 3d": 28, "Tl 6s": 3, "Tl 6p": 2, "Gd 5d": 2, "Gd 4f": 1, "the rest": 3}, "shares_within_0.3_eV_of_the_conduction_band_bottom_percent": {"Mn 3d": 42, "Gd 5d": 30, "Gd 4f": 10, "S 3p": 7, "Tl 6p": 4, "the rest": 7}, "shares_of_the_highest_filled_state_percent": {"S 3p": 65, "Mn 3d": 26, "Tl 6s": 3, "Gd 4f": 2, "Tl 6p": 1, "Gd 5d": 1, "the rest": 3}, "shares_of_the_lowest_empty_state_percent": {"Mn 3d": 43, "Gd 5d": 39, "Gd 4f": 8, "S 3p": 5, "Tl 6p": 1, "the rest": 6}}, "ground_state": {"method": "r²SCAN+rVV10", "program": "our DFT code", "energy_above_hull_meV_per_atom": 48, "magnetic_order": "antiferromagnetic"}, "notes_on_the_results": {"notes": ["Part of Tl 6p lies far down, among the s bands, which pull its lower mark down to −12.3 eV, and can pull its centre too, which comes out at −4.45 eV, so neither is given as a value.", "Part of Gd 5d lies far down, among the s bands, which pull its lower mark down to −12.1 eV, and can pull its centre too, which comes out at −3.77 eV, so neither is given as a value."]}, "run_times": {"this_property": ["Our DFT code, r²SCAN+rVV10 single point with density of states (24 atoms, 48 k-points, 336-point k-mesh for the density of states, spin-polarised): 8.6 min on 16 vCPUs (Intel Xeon)."]}}